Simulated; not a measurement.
{"formula": "LaCeAg2O2Te2", "space_group": "P4mm", "property": "relaxed structure and formation energy", "method": {"name": "r²SCAN", "program": "dft", "known_error": "On compounds other than oxides and halides in our tests, it missed measured formation enthalpies by 0.06 eV per atom and volumes by 1.6% on average. Its competing phases and elements may have used any of our builds. Put on one zero, their energies agreed within 0.13 meV per atom in nine of ten, but about one magnetic run in fifty ended in another state."}, "notes": ["A learned potential took the relaxation's first steps, and DFT finished it. No distortion of lower symmetry was looked for, except any that an order of spins or orbitals brings, so the crystal may be unstable against one.", "The values with spin–orbit coupling rest on a further run, with no atom moved and the spins started along c. All the others leave it out.", "The hull is built from a list of measured and predicted phases of these elements, in the same method. Most of those were relaxed by a learned potential and then loosely by DFT, which in a few left the potential's cell as it was.", "In our tests the cohesive energies of 22 transition metals missed by 0.4 eV per atom on average, and a compound carries its elements' errors in proportion.", "A label such as Te1 counts that element's sites, in the structure's order.", "Our list of phases has no other structure of this formula, so none was compared.", "r²SCAN leaves the 4f electron of trivalent Ce at the Fermi level, which can make an insulator a metal. A partly filled 4f shell has several states in r²SCAN, and a calculation can end in one that is up to 0.1 eV per atom above the lowest.", "Its gap is called direct or indirect in the zone of the magnetic cell, which is twice as large as the crystal's primitive cell and folds its bands.", "r²SCAN can choose the wrong magnetic order, or give one to a crystal that really has none.", "The moment on Ce is the spin alone, without the orbital moment, which opposes the spin and is usually larger."], "caution": "Some of these results are doubtful; see the notes after them.", "values": {"formation_energy_eV_per_atom": -2.079, "energy_above_hull_meV_per_atom": 1, "cohesive_energy_eV_per_atom": 5.06, "band_gap_eV": 0.87, "gap_is_direct": true, "least_direct_gap_eV": 0.87, "density_g_per_cm3": 7.32, "volume_Å3_per_atom": 22.17, "magnetic_order": "antiferromagnetic", "kind_of_order_is_decided_in_this_method": false, "net_moment_μB_per_formula_unit": 0.0, "formation_energy_with_spin_orbit_eV_per_atom": -2.074, "band_gap_with_spin_orbit_eV": 0.84, "dimensions_of_bonding": 3, "is_polar": true, "nearest_neighbours_Å": {"Ce–O": 2.39, "La–O": 2.41, "Ag–Te": 2.89}, "neighbours": {"Ag": "4 Te (2 at 2.89 and 2 at 2.90 Å) and 4 Ag at 2.98 Å [AgTe₄ tetrahedron, angles 93 to 118°]", "La": "4 O at 2.41 Å and 4 Te at 3.51 Å [LaO₄Te₄ square antiprism; 1 more Te at 4.14 Å]", "Ce": "4 O at 2.39 Å and 4 Te at 3.51 Å [CeO₄Te₄ square antiprism; 1 more Te at 4.15 Å]", "O": "2 Ce at 2.39 Å and 2 La at 2.41 Å", "Te1": "4 Ag at 2.89 Å and 4 Ce at 3.51 Å", "Te2": "4 Ag at 2.90 Å and 4 La at 3.51 Å"}, "shortest_distances_of_other_pairs_Å": {"La–Ce": 3.77}, "lowest_mixture_of_other_formulas": [{"formula": "LaAgOTe", "space_group": "P4/nmm", "share_of_atoms": 0.5, "formation_energy_eV_per_atom": -2.112, "structure_is_from": "OQMD"}, {"formula": "Ce2O2Te", "space_group": "I4/mmm", "share_of_atoms": 0.312, "formation_energy_eV_per_atom": -3.214, "structure_is_from": "the Materials Project"}, {"formula": "Ag2Te", "space_group": "P2_1/c", "share_of_atoms": 0.188, "formation_energy_eV_per_atom": -0.103, "structure_is_from": "our own calculations"}], "energy_above_that_mixture_meV_per_atom": 1}, "structure": {"cell": {"a": 4.218, "c": 9.97}, "sites": [["Ag", "2c", 0.5, 0, 0], ["La", "1a", 0, 0, 0.3856], ["Ce", "1b", 0.5, 0.5, 0.6163], ["O", "2c", 0.5, 0, 0.503], ["Te", "1a", 0, 0, 0.8011], ["Te", "1b", 0.5, 0.5, 0.1998]], "relaxed_in": "r²SCAN", "before_relaxation": {"source": "a calculated one from the Open Quantum Materials Database", "space_group": "P4mm", "cell": {"a": 4.235, "c": 9.925}, "sites": [["Ag", "2c", 0.5, 0, 0], ["La", "1a", 0, 0, 0.3839], ["Ce", "1b", 0.5, 0.5, 0.6177], ["O", "2c", 0.5, 0, 0.4985], ["Te", "1a", 0, 0, 0.7994], ["Te", "1b", 0.5, 0.5, 0.1993]]}}, "notes_on_the_results": {"notes": ["A run with spin–orbit coupling can settle in several states, so it was started both afresh and from the saved density of a run without the coupling. The start from the density gives the values with the coupling, since it ended 86 meV per Ce atom below the fresh start, which had a gap of 0.62 eV. These starts can't rule out a still lower state. Each run that read the density was on the DFT code, and its time includes a repeat of the run that saved it.", "Through its 4 Te, Ag shares edges with 4 Ag, 2 La and 2 Ce, and corners with 4 Ag (Ag–Te–Ag 93 to 94°), 4 La and 4 Ce. Through its 4 O and 4 Te, La shares faces with 4 La, edges with 4 Ag and 4 Ce, and corners with 8 Ag and 4 La. Through its 4 O and 4 Te, Ce shares faces with 4 Ce, edges with 4 Ag and 4 La, and corners with 8 Ag and 4 Ce.", "The formation energy is relative to fcc Ag, double hcp La, fcc Ce, O₂ molecules and trigonal Te.", "The magnetic order is undecided, since the states that were compared may fill their orbitals differently.", "Beside the open 4f shell of trivalent Ce, the gap in r²SCAN usually opens at the 4f levels, and one of this size was typically a third of HSE06's in our tests."]}, "run_times": {"relaxation_and_ground_state": ["The learned potential PET-MAD, first guess at the structure, which DFT may not use (8 atoms): 11 s on 4 vCPUs (AMD EPYC).", "r²SCAN single point, 10 runs (spin-polarised): from 15 s (8 atoms, 108 k-points, light settings) to 93 s (16 atoms, 36 k-points, light settings) on 4 vCPUs, summing to 6.8 min.", "r²SCAN single point (16 atoms, 120 k-points, spin-polarised): 41 s on 16 vCPUs (Intel Xeon).", "r²SCAN relaxation (8 atoms, 100 k-points, spin-polarised, 7 steps): 3.3 min on 4 vCPUs (Intel Xeon).", "r²SCAN relaxation (16 atoms, 60 k-points, spin-polarised, 5 steps): 44 s on 16 vCPUs (AMD EPYC).", "r²SCAN single point (8 atoms, 72 k-points, light settings): 9 s on 4 vCPUs (Intel Xeon).", "r²SCAN single point with band energies, 3 runs (16 atoms, spin-polarised): from 23 s (40 k-points, bands at 11 k-points) to 58 s (120 k-points, bands at 4 k-points) on 16 vCPUs, summing to 2.2 min.", "r²SCAN+SOC single point with band energies, 2 runs (16 atoms, 40 k-points): 91 s (bands at 11 k-points) and 14 min (with a search for the band edges over many further k-points) on 16 vCPUs.", "r²SCAN+SOC single point with band energies (16 atoms, 40 k-points, bands at 11 k-points): 12 min on 4 vCPUs (Intel Xeon).", "Together these used 6.5 vCPU-hours."]}}